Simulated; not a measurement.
{"material": "amorphous Al₀.₉Ta₀.₁O₁.₆ on InGaSb₂", "family": "amorphous insulators on silicon, germanium and other cubic channels", "design": {"channel": "InGaSb2", "host": "Al", "guest": "Ta", "share": 0.1, "nitrogen": 0}, "what": "one cell of amorphous Al₀.₉Ta₀.₁O₁.₆", "formula": "Al41Ta5O74", "method": "Quenched from the melt with the learned potential PET-MAD, which also gave the vibrations, and relaxed with its cell in r²SCAN (our DFT code). The gap with vibrations is from one snapshot, so its difference from the gap at rest is noisy. A gap is at Γ. It passes over one filled level for every 20 anions, and up to as many empty ones that are spread over fewer than ten atoms. Our DFT code is version 0.2.0, and VASP is version 6.6.1, in our patched build r10. PET-MAD gives forces in two ways, as the gradient of its energy and by a quicker direct prediction, which needn't agree with it. This cell was quenched with the gradient, and the glasses in the method's own check against measurements with the direct forces. The optical permittivity is from r²SCAN in VASP.", "check_against_measurements": {"summary": "This method failed its check, against internal photoemission from one group on 12 channels and photoemission from seven groups on silicon. Between channels, a change in the insulator's conduction edge over the channel's valence edge was 0.68 eV off (root mean square), where 0.5 was allowed and predicting no change gives 0.70. A change of insulator was 0.69 eV off for electrons, against 0.64, and 0.87 for holes, against 0.92. Without silica, both were about twice as far off as predicting no change. Against internal photoemission, the conduction edges of insulators other than silica lay 0.5 eV too low on silicon, on average, and 0.5 eV too high on germanium. Barriers for holes were 0.7 eV too high on average, and Al₂O₃'s and HfO₂'s on silicon 0.9 to 2.3 eV too high. Nine of the alloy channels weren't compared, SiGe among them. The channel's gap, which the barrier for electrons subtracts, is unchecked, as are the density, the permittivity and the bonds.", "properties": {}}, "caveats": ["By our own rule, a cell is partly crystallised if its cations' strongest Bragg peak is over half a perfect crystal's. Glassy ones have 0.15 to 0.4 of it, and some lie between.", "The hybrid's gaps of these glasses can miss those of real films by about 2 eV either way. Silica's is 9.9 eV against a measured 8.9 (Afanas'ev and Stesmans, 2000)."], "quench_ps": 14.1, "partly_crystallised": false, "density_g_cm3": 3.568, "optical_permittivity_zz": 2.748, "gap_ev": {"r2scan": 4.536, "hse06": 5.64, "dielectric_dependent_pbe0": 7.52, "dielectric_dependent_pbe0_with_vibrations": 7.176}, "cations": {"Al": {"anions_around": 4.415, "median_bond_angstrom": 1.792}, "Ta": {"anions_around": 5.6, "median_bond_angstrom": 1.946}}, "largest_force_left_ev_angstrom": 0.032, "structure_from_learned_potential": {"lattice_angstrom": [[11.374, 0.0, 0.0], [0.0, 11.374, 0.0], [0.0, 0.0, 11.374]], "sites_fractional": [["O", 0.4571, 0.8605, 0.0561], ["O", 0.3287, 0.1063, 0.4659], ["O", 0.1129, 0.4483, 0.3326], ["O", 0.9889, 0.7088, 0.6232], ["O", 0.3985, 0.8386, 0.5348], ["Al", 0.8589, 0.9345, 0.3027], ["Al", 0.0345, 0.3266, 0.5641], ["O", 0.7563, 0.3783, 0.6224], ["O", 0.9546, 0.2573, 0.262], ["O", 0.2222, 0.712, 0.7538], ["O", 0.421, 0.0886, 0.9197], ["O", 0.5527, 0.92, 0.3058], ["Al", 0.6572, 0.7999, 0.2866], ["O", 0.1524, 0.3489, 0.1134], ["Al", 0.8444, 0.3711, 0.7437], ["O", 0.3844, 0.0055, 0.6778], ["Al", 0.6842, 0.3313, 0.9963], ["O", 0.1077, 0.2076, 0.4738], ["O", 0.5352, 0.8819, 0.8094], ["Al", 0.6975, 0.7501, 0.5093], ["Al", 0.9108, 0.6567, 0.2338], ["Ta", 0.0093, 0.4128, 0.2106], ["Al", 0.5951, 0.3045, 0.2766], ["Al", 0.4686, 0.7058, 0.0106], ["Al", 0.804, 0.207, 0.2381], ["O", 0.2053, 0.7363, 0.2194], ["O", 0.7359, 0.0651, 0.2901], ["O", 0.977, 0.2894, 0.7108], ["Al", 0.4396, 0.5525, 0.2462], ["O", 0.7962, 0.6369, 0.5545], ["Ta", 0.1301, 0.9149, 0.9037], ["O", 0.9615, 0.0218, 0.3655], ["O", 0.2942, 0.284, 0.341], ["Al", 0.7662, 0.1375, 0.8406], ["O", 0.5266, 0.1746, 0.3391], ["Al", 0.2835, 0.3532, 0.2011], ["Ta", 0.1818, 0.6175, 0.3229], ["O", 0.366, 0.6376, 0.3561], ["O", 0.5452, 0.0693, 0.1176], ["O", 0.0626, 0.5899, 0.1665], ["Al", 0.7001, 0.0415, 0.1124], ["Al", 0.9885, 0.1637, 0.394], ["Al", 0.2641, 0.349, 0.7499], ["Al", 0.6781, 0.6211, 0.0862], ["O", 0.686, 0.2659, 0.1407], ["Al", 0.0548, 0.1993, 0.8109], ["O", 0.5312, 0.3836, 0.715], ["O", 0.7926, 0.7642, 0.7847], ["O", 0.3658, 0.2329, 0.7654], ["O", 0.8571, 0.0982, 0.1293], ["Al", 0.2808, 0.6181, 0.8658], ["O", 0.7358, 0.6769, 0.2222], ["Al", 0.6839, 0.0694, 0.6325], ["Al", 0.4435, 0.9354, 0.9219], ["Al", 0.9338, 0.0545, 0.0077], ["O", 0.2124, 0.3341, 0.6062], ["O", 0.9963, 0.6571, 0.3708], ["O", 0.9112, 0.2545, 0.4905], ["O", 0.085, 0.0282, 0.0124], ["O", 0.4517, 0.5958, 0.5818], ["Al", 0.5023, 0.8953, 0.647], ["Al", 0.7996, 0.6239, 0.7123], ["O", 0.3161, 0.6774, 0.0094], ["Al", 0.3115, 0.973, 0.5425], ["O", 0.2933, 0.9232, 0.8747], ["O", 0.1508, 0.3197, 0.8586], ["O", 0.4492, 0.6568, 0.8463], ["O", 0.5428, 0.2858, 0.9473], ["O", 0.5159, 0.429, 0.2801], ["O", 0.649, 0.5956, 0.7569], ["Al", 0.2519, 0.2422, 0.4841], ["O", 0.7172, 0.4824, 0.0171], ["O", 0.7032, 0.1509, 0.5073], ["O", 0.9638, 0.4217, 0.0223], ["Al", 0.8395, 0.8149, 0.0718], ["Al", 0.4435, 0.7039, 0.4698], ["O", 0.1623, 0.0919, 0.7906], ["O", 0.586, 0.7129, 0.407], ["Al", 0.4613, 0.9543, 0.1846], ["O", 0.3277, 0.4857, 0.7853], ["O", 0.8514, 0.6623, 0.0365], ["O", 0.7097, 0.0742, 0.9629], ["O", 0.6158, 0.7826, 0.6385], ["O", 0.5858, 0.985, 0.5474], ["Al", 0.3164, 0.0833, 0.7948], ["Al", 0.7657, 0.2919, 0.4982], ["O", 0.7328, 0.3076, 0.3468], ["Al", 0.6306, 0.7519, 0.8094], ["Al", 0.4692, 0.1788, 0.0384], ["Al", 0.5194, 0.253, 0.7933], ["Al", 0.9489, 0.6062, 0.5095], ["O", 0.1066, 0.784, 0.9923], ["O", 0.3389, 0.0237, 0.2336], ["O", 0.386, 0.2521, 0.143], ["Al", 0.374, 0.1498, 0.3083], ["Al", 0.1137, 0.4124, 0.9763], ["O", 0.1915, 0.6721, 0.4905], ["O", 0.8691, 0.517, 0.8062], ["Al", 0.1712, 0.6678, 0.0734], ["O", 0.9219, 0.8192, 0.2052], ["O", 0.6288, 0.1549, 0.7481], ["O", 0.7659, 0.8462, 0.3989], ["O", 0.5218, 0.6228, 0.1335], ["O", 0.7181, 0.8872, 0.1453], ["Al", 0.8622, 0.5248, 0.9651], ["Ta", 0.4915, 0.5388, 0.7251], ["O", 0.1726, 0.9145, 0.5686], ["O", 0.8841, 0.9108, 0.957], ["O", 0.876, 0.4978, 0.2395], ["Al", 0.6168, 0.0553, 0.3993], ["O", 0.2943, 0.508, 0.2058], ["O", 0.6275, 0.718, 0.9675], ["Al", 0.8748, 0.894, 0.7975], ["Ta", 0.1426, 0.7619, 0.6201], ["O", 0.0282, 0.8847, 0.7726], ["O", 0.9962, 0.4726, 0.5551], ["O", 0.7711, 0.2999, 0.8672], ["O", 0.9291, 0.138, 0.8786], ["O", 0.1577, 0.5541, 0.9469], ["O", 0.7964, 0.0137, 0.729]]}, "structure_after_r2scan": {"lattice_angstrom": [[11.837, 0.098, 0.244], [0.098, 11.324, -0.113], [0.244, -0.113, 11.099]], "sites_fractional": [["O", 0.459, 0.8589, 0.0528], ["O", 0.322, 0.1031, 0.4674], ["O", 0.118, 0.4446, 0.3333], ["O", 0.9908, 0.7216, 0.6074], ["O", 0.4101, 0.8388, 0.5277], ["Al", 0.866, 0.9164, 0.3027], ["Al", 0.0298, 0.3275, 0.5687], ["O", 0.7701, 0.4096, 0.6399], ["O", 0.9464, 0.2667, 0.2792], ["O", 0.2175, 0.7136, 0.7538], ["O", 0.4261, 0.0912, 0.9198], ["O", 0.5588, 0.9309, 0.3028], ["Al", 0.6604, 0.8154, 0.2869], ["O", 0.1534, 0.3434, 0.1145], ["Al", 0.8509, 0.3656, 0.7608], ["O", 0.3842, 0.0029, 0.6791], ["Al", 0.6793, 0.337, 0.0001], ["O", 0.0937, 0.2063, 0.4678], ["O", 0.5276, 0.875, 0.8042], ["Al", 0.7039, 0.7385, 0.502], ["Al", 0.9566, 0.6522, 0.2149], ["Ta", 0.0147, 0.4079, 0.2181], ["Al", 0.5963, 0.318, 0.2934], ["Al", 0.4602, 0.7033, 0.994], ["Al", 0.8, 0.2306, 0.2456], ["O", 0.2049, 0.7353, 0.2188], ["O", 0.7168, 0.1066, 0.2966], ["O", 0.9791, 0.291, 0.72], ["Al", 0.4347, 0.5495, 0.2386], ["O", 0.8034, 0.6287, 0.5418], ["Ta", 0.1232, 0.9179, 0.904], ["O", 0.9411, 0.0221, 0.3692], ["O", 0.2854, 0.282, 0.3461], ["Al", 0.7677, 0.1278, 0.8422], ["O", 0.5172, 0.194, 0.3543], ["Al", 0.2742, 0.3489, 0.2053], ["Ta", 0.191, 0.6166, 0.324], ["O", 0.3724, 0.6507, 0.3451], ["O", 0.5552, 0.073, 0.1143], ["O", 0.085, 0.578, 0.1599], ["Al", 0.707, 0.063, 0.1335], ["Al", 0.9726, 0.162, 0.4026], ["Al", 0.2593, 0.3423, 0.7486], ["Al", 0.6499, 0.6195, 0.0681], ["O", 0.6813, 0.2821, 0.1492], ["Al", 0.0524, 0.1935, 0.8153], ["O", 0.532, 0.3698, 0.7092], ["O", 0.7888, 0.744, 0.7697], ["O", 0.363, 0.2312, 0.7695], ["O", 0.8565, 0.1291, 0.1323], ["Al", 0.2818, 0.614, 0.8541], ["O", 0.7086, 0.717, 0.1677], ["Al", 0.6855, 0.0661, 0.6375], ["Al", 0.4348, 0.9346, 0.9192], ["Al", 0.9036, 0.0473, 0.0041], ["O", 0.1979, 0.3224, 0.6101], ["O", 0.0198, 0.6573, 0.366], ["O", 0.9004, 0.2538, 0.5102], ["O", 0.055, 0.023, 0.0124], ["O", 0.4617, 0.5859, 0.5631], ["Al", 0.5044, 0.8964, 0.6414], ["Al", 0.7846, 0.5802, 0.6972], ["O", 0.3139, 0.6821, 0.9995], ["Al", 0.3167, 0.968, 0.5425], ["O", 0.2873, 0.9352, 0.8873], ["O", 0.148, 0.3133, 0.86], ["O", 0.4403, 0.6454, 0.8327], ["O", 0.5445, 0.288, 0.9526], ["O", 0.5183, 0.4416, 0.2887], ["O", 0.6373, 0.5878, 0.7403], ["Al", 0.2341, 0.2301, 0.4842], ["O", 0.7223, 0.4871, 0.0199], ["O", 0.6917, 0.1735, 0.5277], ["O", 0.9694, 0.4162, 0.0271], ["Al", 0.833, 0.7997, 0.0857], ["Al", 0.4556, 0.7025, 0.4589], ["O", 0.1621, 0.0883, 0.7926], ["O", 0.5964, 0.7117, 0.3958], ["Al", 0.4715, 0.9577, 0.1814], ["O", 0.3256, 0.4789, 0.7677], ["O", 0.8911, 0.6548, 0.05], ["O", 0.7372, 0.0625, 0.9756], ["O", 0.6172, 0.7829, 0.6276], ["O", 0.588, 0.9939, 0.5475], ["Al", 0.3121, 0.0821, 0.8008], ["Al", 0.7632, 0.309, 0.5142], ["O", 0.7285, 0.3332, 0.3631], ["Al", 0.6341, 0.7488, 0.7905], ["Al", 0.4722, 0.1793, 0.0431], ["Al", 0.5136, 0.244, 0.7977], ["Al", 0.9557, 0.6093, 0.5037], ["O", 0.1112, 0.7864, 0.9937], ["O", 0.3518, 0.0292, 0.2311], ["O", 0.3843, 0.2531, 0.1482], ["Al", 0.3774, 0.1576, 0.3089], ["Al", 0.1154, 0.4129, 0.9786], ["O", 0.1986, 0.669, 0.4941], ["O", 0.8652, 0.5124, 0.8171], ["Al", 0.1774, 0.6697, 0.067], ["O", 0.9313, 0.8049, 0.2086], ["O", 0.6296, 0.1451, 0.7649], ["O", 0.7683, 0.8391, 0.399], ["O", 0.5048, 0.6053, 0.1093], ["O", 0.7602, 0.9201, 0.1789], ["Al", 0.8695, 0.5224, 0.9773], ["Ta", 0.4882, 0.5272, 0.7106], ["O", 0.1818, 0.9137, 0.5675], ["O", 0.8746, 0.889, 0.9582], ["O", 0.8933, 0.5113, 0.2481], ["Al", 0.6114, 0.0817, 0.4102], ["O", 0.297, 0.5016, 0.21], ["O", 0.6145, 0.7097, 0.947], ["Al", 0.8724, 0.8708, 0.7942], ["Ta", 0.1386, 0.7665, 0.6229], ["O", 0.0266, 0.8777, 0.7725], ["O", 0.9958, 0.4746, 0.5544], ["O", 0.7696, 0.2912, 0.8737], ["O", 0.9251, 0.127, 0.8674], ["O", 0.1673, 0.5491, 0.9418], ["O", 0.7925, 0.9993, 0.7272]]}, "run_times": ["r²SCAN and HSE06 on the channel's crystal in our DFT code (8 atoms): 296 s on 16 vCPUs (Intel Xeon).", "melt and quench of the insulator on the channel with PET-MAD, 10 runs (292 atoms): 1,198 to 2,751 s each on 16 vCPUs (AMD EPYC).", "r²SCAN relaxation of the stack in our DFT code, 10 runs (292 atoms): 301 to 688 s each on 16 vCPUs (AMD EPYC, Intel Xeon).", "melt, quench and vibrations of the glass with PET-MAD, on its energy's gradient, 6 runs (120 atoms): 2,343 to 4,882 s each on 4 vCPUs (AMD EPYC, Intel Xeon).", "r²SCAN relaxation of the glass in our DFT code, 6 runs (120 atoms): 90 to 386 s each on 16 vCPUs (AMD EPYC, Intel Xeon).", "levels of the glass in our DFT code, once with HSE06 and twice with dielectric-dependent PBE0, 6 runs (120 atoms): 142 to 368 s each on 16 vCPUs (AMD EPYC)."]}